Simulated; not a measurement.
{"formula": "CuInTe2", "space_group": "I-42d", "property": "relaxed structure and ground state", "method": {"name": "r²SCAN", "program": "VASP 6.6.1", "in_general": "The crystal is relaxed with density functional theory in VASP, a plane-wave PAW code, using r²SCAN, a meta-GGA functional, with spin. DFT starts from a learned potential's guess (PET-MAD or PET-OMat) where that lies near the starting structure, and from the starting structure too where the guess goes far. A few collinear magnetic orders are tried wherever a moment survives, and the relaxation keeps the starting symmetry unless such an order lowers it. All this is at 0 K, for perfectly ordered crystals, without zero-point energy, spin–orbit coupling, a Hubbard U or long-range dispersion forces. VASP gives the energies, forces and stresses, and our own optimiser moves the atoms and the cell, with the stress corrected for the finite cutoff.", "caveats": ["Spin–orbit coupling, which is left out, may narrow or close this gap. In our tests on 257 tellurides, pooled over methods from PBE and r²SCAN to hybrids and G₀W₀, it took 0.2 eV off the gap in the median, and up to 0.6."]}, "structure": {"cell": {"a": 6.238, "c": 12.449}, "sites": [["Cu", "4a", 0, 0, 0], ["In", "4b", 0, 0, 0.5], ["Te", "8d", 0.2164, 0.25, 0.125]], "relaxed_in": "r²SCAN", "starting_structure": "a measured one from the Crystallography Open Database", "before_relaxation": {"space_group": "I-42d", "cell": {"a": 6.167, "c": 12.34}, "sites": [["Cu", "4a", 0, 0, 0], ["In", "4b", 0, 0, 0.5], ["Te", "8d", 0.225, 0.25, 0.125]]}}, "values": {"volume_Å3_per_atom": 30.28, "density_g_per_cm3": 5.94, "formation_energy_eV_per_atom": -0.37, "cohesive_energy_eV_per_atom": 3.07, "band_gap_eV": 0.43, "least_direct_gap_eV": 0.43, "magnetic_order": "none"}, "measured": ["Measured at an unlisted temperature: a = 6.167 Å and c = 12.340 Å (Hahn et al., Zeitschrift für anorganische und allgemeine Chemie 271, 153, 1953; COD 1542207). The relaxed volume is 3.2% larger. In the measured cell, the relaxed fractional coordinates put every atom within 0.06 Å of its measured place."], "notes_on_the_results": {"notes": ["Relaxed CuInTe₂: space group I-42d, 8 atoms in the primitive cell, 30.28 Å³ per atom, 5.94 g/cm³", "Neighbours: Cu has 4 Te at 2.58 Å [CuTe₄ tetrahedron]. In has 4 Te at 2.83 Å [InTe₄ tetrahedron]. Te has 2 Cu at 2.58 Å and 2 In at 2.83 Å.", "Formation energy: −0.370 eV per atom, from fcc Cu (space group Fm-3m), tetragonal In (space group I4/mmm) and trigonal Te (space group P3_121).", "Magnetism: no moments survive from a start with parallel spins.", "Band gap (r²SCAN): 0.43 eV, direct, at Γ. Spin–orbit coupling, which is left out, may narrow or close this gap. In our tests on 257 tellurides, pooled over methods from PBE and r²SCAN to hybrids and G₀W₀, it took 0.2 eV off the gap in the median, and up to 0.6."]}, "run_times": {"this_calculation": ["VASP, r²SCAN single point, 3 runs (8 atoms): from 1.8 min (75 k-points) to 2.4 min (128 k-points) on 4 vCPUs (AMD EPYC), summing to 6.2 min.", "The learned potential PET-OMat, finite-difference Hessian to precondition DFT's relaxation (8 atoms): 9 s on 4 vCPUs (AMD EPYC).", "VASP, r²SCAN relaxation (8 atoms, 36 k-points, 3 steps): 5.2 min on 4 vCPUs (AMD EPYC).", "VASP, r²SCAN single point with band energies (8 atoms, 75 k-points, bands at 64 k-points): 6.7 min on 4 vCPUs (AMD EPYC).", "Together these used 73 vCPU-minutes."]}}